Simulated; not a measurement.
{"formula": "YMg14Si", "space_group": "Amm2", "property": "Bader charges", "method": {"name": "r²SCAN, with Bader's analysis of the density", "program": "our DFT code", "known_error": "In our tests on over 100 crystals, our DFT code's and VASP's mean charges of an element differed by 0.01 e in the median, and by about 0.3 e at most, in perchlorates, where our DFT code's match a calculation with all the electrons."}, "notes": ["A Bader charge is not an oxidation state: in a salt it's usually smaller, and in an alloy it also counts how the atoms share the space.", "Our own script averages the atoms' charges, and gives any maximum of the density on a bond between two like atoms of a non-metal or metalloid to those atoms.", "Electrons between the atoms, as in an electride, count as an atom's unless the density has a maximum there."], "caution": "Some of these results are doubtful; see the notes after them.", "structure": {"cell": {"a": 10.306, "b": 6.15, "c": 11.345}, "sites": [["Y", "2a", 0, 0, 0], ["Mg", "2b", 0.5, 0, 0.0116], ["Mg", "2b", 0.5, 0, 0.5083], ["Mg", "4c", 0.2288, 0, 0.359], ["Mg", "4c", 0.2587, 0, 0.8471], ["Mg", "4d", 0, 0.2426, 0.7484], ["Mg", "4e", 0.5, 0.2448, 0.2613], ["Mg", "8f", 0.2529, 0.2497, 0.1013], ["Si", "2a", 0, 0, 0.5245]], "relaxed_in": "r²SCAN", "starting_structure": "a calculated one from the Alexandria database"}, "values": {"mean_charges_e": {"Y": null, "Mg": null, "Si": -2.83}, "mean_basin_volumes_Å3": {"Y": 21.5, "Mg": 18.7, "Si": 44.5}, "electrons_outside_the_atoms_per_formula_unit": null}, "ground_state": {"method": "r²SCAN", "program": "our DFT code", "energy_above_hull_meV_per_atom": 110, "magnetic_order": "none"}, "notes_on_the_results": {"notes": ["The density has maxima away from the nuclei, whose 3.27 electrons per formula unit belong to no atom.", "Some are so faint that a small change of the density could remove them. Y has +1.01 e with them and about +0.67 without and Mg has +0.36 e with them and about +0.15 without, so these charges are not settled.", "The basins leave out 9% of the cell, where the density is under 0.001 electrons per bohr³ or belongs to no atom.", "The remaining notes are on the crystal's structure and ground state.", "Learned potentials relaxed some other structures of this formula and put them higher, and DFT didn't calculate them, so one may still be lower."]}, "run_times": {"this_property": ["Our DFT code, r²SCAN single point with Bader charges (16 atoms, 648 k-points): 50 s on 16 vCPUs (Intel Xeon)."]}}